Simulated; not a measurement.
{"formula": "AlVO4", "space_group": "C2/m", "property": "refractive index and optical absorption", "method": {"name": "r²SCAN by independent particles, moved to HSE06's gap, without excitons, local fields, phonons or spin–orbit coupling", "program": "dft", "known_error": "In our tests on 54 crystals with direct gaps over 1.2 eV, it missed the refractive index measured below the gap by 3% on average, while Abbe numbers were about a quarter too high, and absorption near the edge was often only half the measured."}, "notes": ["The onsets share the error of HSE06's gap. In our tests on 25 oxides of early transition metals to which it gave 2 to 4 eV, HSE06 missed the measured gap, mostly an edge of absorption, by 0.4 eV on average, and was usually too wide.", "Coordinates of k are in the reciprocal axes of the conventional cell.", "The remaining notes are on the crystal's structure and ground state.", "In our tests on thirteen oxides of pentavalent V, the gap in r²SCAN was from 13% narrower than the measured one to 30% wider, and more often wider."], "caution": "The crystal's structure or ground state is in some doubt; see the notes after the results.", "structure": {"cell": {"a": 11.665, "b": 3.601, "c": 6.372, "beta": 107.87}, "sites": [["Al", "4i", 0.2053, 0, 0.3179], ["V", "4i", 0.1012, 0, 0.7386], ["O", "4i", 0.0515, 0, 0.3465], ["O", "4i", 0.1405, 0, 0.0088], ["O", "4i", 0.2616, 0, 0.6476], ["O", "4i", 0.3667, 0, 0.3027]], "relaxed_in": "r²SCAN", "starting_structure": "a calculated one from the Alexandria database"}, "values": {"refractive_index_at_long_wavelengths": 2.17, "electronic_permittivity": 4.73, "refractive_index_at_589_nm": 2.27, "refractive_index_at_589_nm_by_polarisation": {"at 32° from c": 2.19, "along b": 2.25, "at 49° from a": 2.36}, "birefringence_at_long_wavelengths": 0.144, "birefringence_at_589_nm": 0.167, "abbe_number": 17, "onset_of_direct_absorption_at_1_per_μm_eV": 3.97, "onset_above_band_gap_eV": 0.09, "onset_of_direct_absorption_at_10_per_μm_eV": 4.08, "direct_absorption_at_589_nm_per_μm": 0, "efficiency_of_an_ideal_solar_cell_0.5_μm_thick_by_direct_absorption_percent": 0.0}, "ground_state": {"method": "r²SCAN", "program": "dft", "energy_above_hull_meV_per_atom": 11, "magnetic_order": "none"}, "notes_on_the_results": {"notes": ["Every transition is moved up by 1.17 eV, which makes the least direct gap 3.93 eV, as in HSE06. The band gap in HSE06 is 3.87 eV, and without phonons nothing is absorbed between the two.", "The transition across r²SCAN's least direct gap, at a point near k = (0.98, 0.39, −0.48), is forbidden or nearly so: its Kane energy 2|p|²/m is under 0.01 eV. No transition at that point up to 3.0 eV higher has a mean Kane energy of 1 eV.", "Some polarisation reaches 1 per μm at 3.95 eV, and at 4.04 eV all of them do, a spread of 0.10 eV. The first polarisation lies along b and the last at 31° from c, 90° apart.", "Up to 11 eV, the mean ε₂, smoothed, has peaks of 7.9 at 4.9 eV and 5.6 at 7.4 eV.", "The remaining notes are on the crystal's structure and ground state.", "The crystal lies 11 meV per atom above another structure of this formula, one from the Materials Project in space group P-1."]}, "run_times": {"this_property": ["HSE06 single point with band energies (12 atoms, 80 k-points, bands at 8 k-points): 16 s on 16 vCPUs (AMD EPYC).", "r²SCAN single point with independent-particle optics, 2 runs (12 atoms, 128 k-points): 15 s (1 k-point for the optics, 28 empty bands) and 2.2 min (41 empty bands) on 4 vCPUs (AMD EPYC).", "Together these used 14 vCPU-minutes."]}}